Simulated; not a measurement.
{"material": "amorphous Si₉₀Mg₁₀ oxide", "family": "silicate glasses and oxynitrides", "design": {"base": "Si", "second": "Mg", "second_percent": 10, "third": null, "third_percent": 0, "fourth": null, "fourth_percent": 0, "nitrogen": 0}, "nominal_atomic_percent": {"Mg": 3.45, "O": 65.52, "Si": 31.03}, "method": "One cell of this glass, which learned potentials quenched from the melt and DFT then relaxed. One cell's values scatter about the glass's. Springs kept the hot anions from pairing. So fast a quench leaves more disorder than a real glass has, and the composition may really crystallise or unmix. VASP then calculated the cells in r²SCAN+rVV10 at one k-point, without spin. A cell counts as relaxed if no force is over 0.15 eV/Å. A learned potential proposes how the ions follow a strain or a field, and directions in which it slides are pinned. That can leave one cell's modulus a fifth too high. The moduli are Voigt's averages, an upper bound. Neighbours are counted within 1.32 times the cation's usual distance to its three nearest anions, and their means are over the cations. The mean bond length averages each kind of bond's median. The formation energy is from the elements' crystals and molecules, whose runs had their own cutoff and k-meshes, with no correction. The electrons' responses are plain r²SCAN's. The spectrum is of independent electrons on a finer mesh, with the empty bands raised by HSE06's shift. Tauc's line is fitted where α is 30,000 to 200,000 per cm, and no gap is given where it ends well below the cells' lowest transitions. The index is at 633 nm, from ε∞ in a finite field, with that spectrum's dispersion.", "check_against_measurements": {"summary": "Against measurements on dense films and bulk glasses of oxides and oxynitrides, this method's mean error, and its root-mean-square error in a change, were: density 1% low and 5% (45 cases); Young's modulus 18% low and 21% (29 cases); index 1% high and 3% (34 cases); dielectric constant κ 3% low and 37% (76 cases); Tauc gap 13% low and 23% (31 cases, and 1 with no value). Over amorphous materials of all sorts, they were 1% high and 2% for 50 bond lengths, and 1% high and 13% for 53 coordination numbers. No formation energy or thermal conductivity was compared.", "properties": {"density": {"bar": "met", "least_change_taken_as_resolved": "12%"}, "Young's modulus": {"bar": "missed, with an error in a change of 21% (23% among films), against a bar of 11% and 64% for predicting no change", "least_change_taken_as_resolved": "26%"}, "refractive index": {"bar": "missed, with an error in a change of 4.1% among films, against a bar of 3.5% and 19% for predicting no change", "least_change_taken_as_resolved": "7%"}, "dielectric constant κ": {"bar": "missed, with an error in a change of 37% (45% among films), against a bar of 15% and 90% for predicting no change", "least_change_taken_as_resolved": "57%"}, "Tauc gap": {"bar": "missed, with an error in a change of 23%, against a bar of 9% and 39% for predicting no change", "least_change_taken_as_resolved": "26%"}, "mean bond length": {"bar": "missed, with an error in a change of 2.7% among films, against a bar of 2% and 22% for predicting no change", "least_change_taken_as_resolved": "4%"}, "mean coordination number": {"bar": "missed, with an error in a change of 13% (15% among films), against a bar of 10% and 69% for predicting no change", "least_change_taken_as_resolved": "17%"}}}, "atoms_in_the_cell": {"Mg": 4, "O": 66, "Si": 31}, "density_g_per_cm3": 2.258, "youngs_modulus_gpa": 72.742, "mean_coordination": 4.0, "mean_bond_length_angstrom": 1.664, "formation_energy_ev_per_atom": -2.952, "static_dielectric_constant": 4.236, "refractive_index": 1.477, "tauc_gap_ev": 7.018, "bulk_modulus_gpa": 40.807, "shear_modulus_gpa": 30.236, "electronic_dielectric_constant": 2.159, "hse06_gap_between_levels_at_gamma_ev": 5.68, "failures": [], "structure_from_the_learned_potential": {"cubic_cell_side_angstrom": 11.442, "positions_angstrom": {"Mg": [[7.608, 7.058, 9.454], [2.299, 0.894, 6.328], [2.047, 10.127, 8.35], [9.551, 8.623, 0.476]], "O": [[11.301, 0.798, 2.604], [1.593, 7.87, 8.062], [8.68, 8.757, 5.281], [3.943, 0.25, 0.28], [11.306, 8.848, 1.043], [7.499, 2.941, 1.591], [1.389, 1.194, 4.726], [4.522, 8.546, 3.339], [6.57, 7.175, 0.832], [5.3, 9.954, 5.452], [6.234, 5.824, 9.289], [5.776, 1.101, 2.04], [3.35, 2.162, 1.803], [0.958, 10.914, 7.003], [1.621, 6.799, 0.984], [2.555, 9.111, 1.518], [1.085, 3.186, 2.447], [3.459, 10.898, 7.138], [8.972, 4.923, 7.629], [8.772, 7.439, 7.644], [8.701, 2.63, 8.54], [8.823, 4.169, 11.019], [10.344, 9.508, 7.097], [8.716, 6.21, 5.325], [2.136, 4.277, 0.434], [6.148, 8.584, 10.182], [10.086, 2.862, 1.517], [5.656, 3.21, 3.558], [7.671, 1.541, 3.87], [6.357, 7.546, 5.079], [11.04, 6.416, 6.771], [6.146, 5.561, 2.792], [3.886, 7.696, 5.694], [3.841, 10.069, 9.731], [1.833, 0.12, 9.918], [2.097, 6.044, 6.167], [8.272, 3.058, 5.94], [4.085, 1.355, 9.382], [6.466, 3.848, 7.631], [7.715, 9.688, 7.56], [7.874, 9.457, 0.531], [1.545, 5.948, 9.951], [10.163, 1.628, 4.798], [6.012, 0.089, 7.525], [4.246, 3.907, 9.125], [2.998, 2.446, 7.182], [4.502, 5.693, 7.322], [4.399, 5.249, 4.808], [0.845, 8.493, 5.713], [7.944, 7.509, 3.068], [0.659, 1.688, 0.272], [8.776, 1.613, 11.034], [3.582, 4.583, 2.535], [1.569, 8.573, 10.51], [11.051, 5.324, 0.238], [8.442, 0.176, 8.923], [5.151, 9.399, 1.013], [10.873, 1.318, 9.423], [11.073, 10.615, 4.701], [3.745, 7.492, 9.568], [8.664, 5.686, 1.563], [8.295, 0.477, 6.254], [5.135, 8.994, 7.834], [9.128, 6.934, 10.749], [1.819, 2.676, 9.531], [3.825, 11.017, 2.713]], "Si": [[2.546, 3.558, 1.838], [9.449, 5.567, 0.123], [9.24, 1.459, 9.492], [4.749, 8.741, 9.362], [4.952, 10.4, 6.983], [1.334, 8.392, 0.729], [3.491, 0.15, 10.221], [2.125, 7.386, 9.546], [0.116, 9.937, 6.073], [4.941, 4.655, 3.42], [8.615, 1.669, 5.185], [3.985, 9.499, 2.148], [1.206, 5.535, 0.067], [7.611, 11.305, 7.574], [3.288, 2.655, 8.706], [9.447, 6.176, 6.785], [0.066, 2.127, 1.725], [4.218, 0.824, 1.758], [8.899, 8.903, 6.872], [5.028, 8.466, 4.871], [11.423, 0.721, 4.236], [7.293, 6.41, 2.048], [1.038, 7.174, 6.626], [6.678, 2.21, 2.787], [8.766, 2.884, 0.594], [6.483, 8.745, 0.385], [3.735, 6.107, 5.997], [8.039, 3.599, 7.443], [7.911, 7.479, 4.665], [0.886, 1.51, 10.133], [5.381, 4.838, 8.4]]}}, "structure_relaxed_by_dft": {"cubic_cell_side_angstrom": 11.418, "positions_angstrom": {"Mg": [[7.605, 7.066, 9.42], [2.31, 0.913, 6.313], [2.051, 10.112, 8.322], [9.533, 8.595, 0.47]], "O": [[11.283, 0.805, 2.592], [1.593, 7.861, 8.044], [8.684, 8.733, 5.265], [3.914, 0.242, 0.29], [11.28, 8.815, 1.055], [7.459, 2.942, 1.585], [1.399, 1.195, 4.708], [4.543, 8.507, 3.328], [6.553, 7.165, 0.82], [5.305, 9.942, 5.432], [6.228, 5.835, 9.279], [5.751, 1.087, 2.041], [3.321, 2.145, 1.824], [0.953, 10.916, 6.994], [1.614, 6.762, 0.978], [2.558, 9.064, 1.527], [1.065, 3.206, 2.441], [3.452, 10.888, 7.114], [8.963, 4.895, 7.613], [8.754, 7.412, 7.624], [8.643, 2.609, 8.531], [8.783, 4.16, 10.983], [10.328, 9.493, 7.1], [8.703, 6.181, 5.306], [2.147, 4.25, 0.418], [6.144, 8.578, 10.153], [10.047, 2.866, 1.515], [5.639, 3.198, 3.564], [7.657, 1.523, 3.855], [6.356, 7.525, 5.09], [11.021, 6.408, 6.764], [6.132, 5.55, 2.782], [3.879, 7.692, 5.689], [3.827, 10.049, 9.701], [1.82, 0.121, 9.898], [2.091, 6.033, 6.146], [8.238, 3.036, 5.931], [4.076, 1.36, 9.375], [6.437, 3.857, 7.615], [7.691, 9.652, 7.541], [7.866, 9.449, 0.526], [1.544, 5.924, 9.913], [10.146, 1.633, 4.783], [6.004, 0.097, 7.516], [4.238, 3.915, 9.134], [3.029, 2.459, 7.16], [4.479, 5.697, 7.326], [4.401, 5.242, 4.81], [0.849, 8.49, 5.7], [7.926, 7.499, 3.055], [0.658, 1.703, 0.268], [8.738, 1.601, 11.018], [3.574, 4.577, 2.535], [1.566, 8.547, 10.498], [11.029, 5.283, 0.214], [8.438, 0.15, 8.906], [5.142, 9.393, 1.006], [10.839, 1.327, 9.404], [11.043, 10.601, 4.691], [3.742, 7.475, 9.551], [8.651, 5.678, 1.551], [8.292, 0.453, 6.234], [5.124, 8.981, 7.806], [9.118, 6.924, 10.715], [1.813, 2.675, 9.494], [3.804, 10.978, 2.726]], "Si": [[2.538, 3.552, 1.84], [9.43, 5.55, 0.11], [9.207, 1.448, 9.478], [4.745, 8.724, 9.335], [4.946, 10.391, 6.96], [1.332, 8.36, 0.74], [3.477, 0.15, 10.204], [2.124, 7.367, 9.527], [0.116, 9.93, 6.065], [4.933, 4.647, 3.42], [8.598, 1.654, 5.171], [3.984, 9.464, 2.15], [1.207, 5.502, 0.051], [7.601, 11.27, 7.557], [3.292, 2.664, 8.691], [9.432, 6.147, 6.767], [0.056, 2.137, 1.718], [4.192, 0.81, 1.77], [8.888, 8.879, 6.858], [5.034, 8.448, 4.865], [11.404, 0.727, 4.224], [7.276, 6.399, 2.036], [1.038, 7.167, 6.608], [6.655, 2.197, 2.785], [8.727, 2.881, 0.591], [6.474, 8.738, 0.379], [3.727, 6.102, 5.992], [8.006, 3.587, 7.43], [7.905, 7.458, 4.652], [0.878, 1.515, 10.105], [5.366, 4.846, 8.401]]}}, "run_times": ["melt and quench on the learned potential PET-MAD-S 1.6, 4 runs (99 to 101 atoms): 3,915 to 6,703 s each on 4 vCPUs (AMD EPYC, Intel Xeon).", "r²SCAN+rVV10 relaxation in VASP, 6 runs (99 to 101 atoms): 216 to 407 s each on 16 vCPUs (AMD EPYC, Intel Xeon).", "r²SCAN response to a field in VASP, 4 runs (99 to 101 atoms): 1,406 to 1,574 s each on 16 vCPUs (AMD EPYC).", "r²SCAN+rVV10 force constants in VASP, 4 runs (99 to 101 atoms): 446 to 697 s each on 16 vCPUs (AMD EPYC, Intel Xeon).", "r²SCAN+rVV10 elastic constants in VASP, 6 runs (99 to 101 atoms): 618 to 1,498 s each on 16 vCPUs (AMD EPYC, Intel Xeon).", "HSE06 levels in VASP, 4 runs (99 to 101 atoms): 126 to 330 s each on 16 vCPUs (AMD EPYC, Intel Xeon).", "r²SCAN optical spectrum in VASP, 4 runs (99 to 101 atoms): 366 to 690 s each on 16 vCPUs (AMD EPYC).", "melt and quench on the learned potential PET-MAD-S 1.6 (with VASP's single points, to correct its pressure), 2 runs (99 to 101 atoms): 9,168 to 9,471 s each on 4 vCPUs (AMD EPYC).", "r²SCAN response to a field in VASP (again, by damped steps, as the Born charges had missed their sum rule), 2 runs (99 to 101 atoms): 947 to 2,259 s each on 16 vCPUs (AMD EPYC, Intel Xeon)."]}